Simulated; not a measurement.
{"formula": "NiB2O4", "space_group": "C2/c", "property": "magnetic ground state among collinear orders", "method": {"name": "r²SCAN+U (U = 2.4 eV on Ni)", "program": "dft", "known_error": "On oxides and halides with a U in our tests, it told rightly whether a magnet has a net moment or is an antiferromagnet in 158 of 184, missed measured ordered moments by 0.3 μB on average, and gave an order to 10 of 11 that really have none."}, "notes": ["The moments are spins alone, and a site's is that within a sphere whose radius is about 0.4 of its atom's shortest bond.", "A label such as O1 counts that element's sites, in the structure's order.", "The measured crystal that matches it was made under high pressure, and may be only metastable at normal pressure.", "In our tests on oxides of divalent Mn or Ni, the gap in r²SCAN with a U was mostly too narrow, by up to 1.8 eV."], "caution": "Some of these results are doubtful; see the notes after them.", "values": {"magnetic_order": "antiferromagnetic", "kind_of_order_is_decided_in_this_method": true, "net_moment_μB_per_formula_unit": 0.0, "site_moments_μB": {"Ni": [1.71, -1.71], "O1": [0.03, -0.03], "O2": [0.05, -0.05]}, "list_of_orders": [{"order": "the ground state's order (spins opposed in none of the Ni–Ni pairs at 2.78 Å, none at 4.43 Å and all at 4.59 Å)", "energy_meV_per_magnetic_atom": -6.8}, {"order": "spins opposed in half of the Ni–Ni pairs at 2.78 Å, 3/4 at 4.43 Å and half at 4.59 Å", "energy_meV_per_magnetic_atom": -6.2}, {"order": "spins opposed in all of the Ni–Ni pairs at 2.78 Å, half at 4.43 Å and none at 4.59 Å", "energy_meV_per_magnetic_atom": -5.4}, {"order": "spins opposed in none of the Ni–Ni pairs at 2.78 Å, half at 4.43 Å and half at 4.59 Å", "energy_meV_per_magnetic_atom": -4.3}, {"order": "parallel spins", "energy_meV_per_magnetic_atom": 0}]}, "structure": {"cell": {"a": 9.259, "b": 5.526, "c": 4.424, "beta": 108.32}, "sites": [["Ni", "4e", 0, 0.1528, 0.25], ["B", "8f", 0.1851, 0.3923, 0.872], ["O", "8f", 0.1372, 0.4096, 0.5299], ["O", "8f", 0.1443, 0.1498, 0.9806]], "relaxed_in": "r²SCAN+U (U = 2.4 eV on Ni)", "starting_structure": "a measured one from the Crystallography Open Database"}, "ground_state": {"method": "r²SCAN+U", "program": "dft", "energy_above_hull_meV_per_atom": 0}, "notes_on_the_results": {"notes": ["By their coarse meshes of k-points, the list's energies can be several meV off.", "Spins are parallel out to 4.43 Å, and opposed in all of the Ni–Ni pairs at 4.59 Å and in all at 5.39 Å. The spins form alternating (100) layers, 4.4 Å apart.", "This is the lowest state found from 11 collinear starts. The list's distances and energies, per Ni, are from rougher runs with fewer k-points, on the structure relaxed from parallel spins. With the full k-points, and relaxed only where that promised a gain, this state lies 6.7 meV per Ni below parallel spins. The list leaves out further states, from −4.1 up."]}}